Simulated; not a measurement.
{"formula": "Mg2Pd3", "space_group": "P4/mmm", "property": "relaxed structure and formation energy", "method": {"name": "r²SCAN", "program": "dft", "known_error": "On alloys and other crystals with few anions or none in our tests, it missed measured formation enthalpies by 0.05 eV per atom and volumes by 1.5% on average. Its competing phases and elements may have used any of our builds. Put on one zero, their energies agreed within 0.13 meV per atom in nine of ten, but about one magnetic run in fifty ended in another state."}, "notes": ["A learned potential took the relaxation's first steps, and DFT finished it. No distortion of lower symmetry was looked for, except any that an order of spins or orbitals brings, so the crystal may be unstable against one.", "The hull is built from a list of measured and predicted phases of these elements, in the same method. Most of those were relaxed by a learned potential and then loosely by DFT, which in a few left the potential's cell as it was.", "In our tests the cohesive energies of 22 transition metals missed by 0.4 eV per atom on average, and a compound carries its elements' errors in proportion.", "The states at the Fermi level are averaged over about 0.1 eV.", "A label such as Mg1 counts that element's sites, in the structure's order.", "The formation energy is relative to hcp Mg and fcc Pd (ferromagnetic in r²SCAN, unlike the real metal; the moments lower that metal by about 10 meV per Pd atom)."], "values": {"formation_energy_eV_per_atom": -0.594, "energy_above_hull_meV_per_atom": 57, "cohesive_energy_eV_per_atom": 3.74, "band_gap_eV": 0.0, "states_at_fermi_level_per_eV_per_atom": 0.34, "unenhanced_sommerfeld_coefficient_mJ_per_K2_per_mol_of_atoms": 0.81, "density_g_per_cm3": 7.87, "volume_Å3_per_atom": 15.53, "magnetic_order": "none", "dimensions_of_bonding": 3, "is_polar": false, "nearest_neighbours_Å": {"Mg–Pd": 2.65, "Pd–Pd": 2.75}, "neighbours": {"Mg1": "9 Pd (4 at 2.65, 4 at 2.77 and 1 at 2.96 Å) and 5 Mg (1 at 3.14 and 4 at 3.19 Å)", "Mg2": "8 Pd (4 at 2.72 and 4 at 2.73 Å) and 6 Mg (1 at 3.09, 1 at 3.14 and 4 at 3.19 Å)", "Pd1": "12 Pd (8 at 2.75 and 4 at 3.19 Å) and 2 Mg at 2.96 Å", "Pd2": "8 Mg at 2.73 Å and 6 Pd (2 at 3.08 and 4 at 3.19 Å)", "Pd3": "4 Mg at 2.65 Å and 10 Pd at 2.75 to 3.19 Å", "Pd4": "8 Mg (4 at 2.72 and 4 at 2.77 Å) and 6 Pd (1 at 3.00, 1 at 3.08 and 4 at 3.19 Å)"}, "lowest_mixture_of_other_formulas": [{"formula": "Mg3Pd5", "space_group": "Pbam", "share_of_atoms": 0.8, "formation_energy_eV_per_atom": -0.628, "structure_is_from": "the Materials Project"}, {"formula": "MgPd", "space_group": "Pm-3m", "share_of_atoms": 0.2, "formation_energy_eV_per_atom": -0.717, "structure_is_from": "the Materials Project"}], "energy_above_that_mixture_meV_per_atom": 51}, "structure": {"cell": {"a": 3.187, "c": 15.287}, "sites": [["Mg", "2g", 0, 0, 0.1935], ["Mg", "2g", 0, 0, 0.3989], ["Pd", "1a", 0, 0, 0], ["Pd", "1d", 0.5, 0.5, 0.5], ["Pd", "2h", 0.5, 0.5, 0.1026], ["Pd", "2h", 0.5, 0.5, 0.2988]], "relaxed_in": "r²SCAN", "before_relaxation": {"source": "a calculated one from the Alexandria database", "space_group": "P4/mmm", "cell": {"a": 3.239, "c": 15.242}, "sites": [["Mg", "2g", 0, 0, 0.1937], ["Mg", "2g", 0, 0, 0.399], ["Pd", "1a", 0, 0, 0], ["Pd", "1d", 0.5, 0.5, 0.5], ["Pd", "2h", 0.5, 0.5, 0.1026], ["Pd", "2h", 0.5, 0.5, 0.299]]}}, "notes_on_the_results": {"notes": ["The crystal lies 57 meV per atom above another structure of this formula, one built by analogy with a form of Mg₄PdAu₅, in space group C2/m. That structure has a formation energy of −0.652 eV per atom and 15.4 Å³ per atom, and is listed with 10 atoms in its primitive cell. On its own mesh of k-points, that structure's gap is zero in r²SCAN.", "The relaxed crystal is itself among the listed phases, one from Alexandria.", "No lower state came from starting with parallel or opposed spins."]}, "run_times": {"relaxation_and_ground_state": ["The learned potential PET-MAD, first guess at the structure, which DFT may not use (10 atoms): 13 s on 4 vCPUs (AMD EPYC).", "r²SCAN single point, 6 runs (10 atoms): from 12 s (50 k-points, spin-polarised) to 24 s (576 k-points) on 4 vCPUs (Intel Xeon), summing to 1.8 min.", "r²SCAN single point, 4 runs (20 atoms, 128 k-points, spin-polarised, light settings): 13 to 22 s each on 16 vCPUs (Intel Xeon), summing to 78 s.", "r²SCAN relaxation (10 atoms, 256 k-points, 4 steps): 24 s on 4 vCPUs (Intel Xeon).", "r²SCAN single point with band energies (10 atoms, 288 k-points, bands at 162 k-points): 6 s on 16 vCPUs (AMD EPYC).", "Together these used 32 vCPU-minutes."]}}